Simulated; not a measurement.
{"formula": "C10H7Br5O2", "space_group": "Cc", "property": "relaxed structure and formation energy", "method": {"name": "r²SCAN+rVV10", "program": "dft", "known_error": "On molecular and organic crystals with hydrogen in our tests, none with a Hubbard U, it put 14 formation energies 0.1 eV per atom below their measured enthalpies, and made volumes 5% too small, on average. Its competing phases and elements may have used any of our builds. Put on one zero, their energies agreed within 0.13 meV per atom in nine of ten, but about one magnetic run in fifty ended in another state."}, "notes": ["A learned potential took the relaxation's first steps, and DFT finished it. No distortion of lower symmetry was looked for, except any that an order of spins or orbitals brings, so the crystal may be unstable against one.", "The hull is built from a list of measured and predicted phases of these elements, in the same method. Most of those were relaxed by a learned potential and then loosely by DFT, which in a few left the potential's cell as it was.", "The formation energy leaves out zero-point energy, which matters with so much hydrogen.", "The cohesive energy is relative to free atoms, and not to free molecules.", "An organic compound can lie far above the hull and still keep, since its bonds change only over high barriers.", "The groups are judged by their atoms' distances, and leave out bonds to metals.", "A label such as C1 counts that element's sites, in the structure's order.", "The formation energy is relative to graphite, H₂ molecules, O₂ molecules and solid Br₂.", "Our list of phases has no other structure of this formula, so none was compared.", "In a crystal of molecules, the gap in r²SCAN+rVV10 was typically 35 to 45% narrower than by G₀W₀ in our tests."], "values": {"formation_energy_eV_per_atom": -0.13, "energy_above_hull_meV_per_atom": 237, "cohesive_energy_eV_per_atom": 4.57, "band_gap_eV": 3.33, "gap_is_direct": false, "least_direct_gap_eV": 3.41, "density_g_per_cm3": 2.8, "volume_Å3_per_atom": 13.83, "magnetic_order": "none", "covalent_groups_of_non_metals_per_formula_unit": {"C10H7Br5O2": 1}, "dimensions_of_bonding": 0, "is_polar": true, "nearest_neighbours_Å": {"C–H": 1.09, "C–O": 1.21, "C–C": 1.4, "C–Br": 1.88}, "neighbours": {"C1, C2, C6, C9 and C10": "2 C at 1.40 Å (119 to 122° apart) and 1 Br at 1.88 to 1.89 Å", "C3": "2 H at 1.09 Å (109° apart), 1 O at 1.46 Å and 1 C at 1.50 Å (O–C–C 108°)", "C4": "2 O at 1.21 and 1.34 Å (124° apart) and 1 C at 1.51 Å", "C5": "3 C (2 at 1.40 and 1 at 1.50 Å)", "C7": "2 H at 1.09 Å (106° apart) and 2 C at 1.50 and 1.51 Å (C–C–C 113°)", "C8": "3 H at 1.09 Å and 1 C at 1.50 Å", "H1, H2, H3, H4, H5, H6 and H7": "1 C at 1.09 Å", "O1": "2 C at 1.34 and 1.46 Å (115° apart)", "O2": "1 C at 1.21 Å", "Br1, Br2, Br3, Br4 and Br5": "1 C at 1.88 to 1.89 Å"}, "lowest_mixture_of_other_formulas": [{"formula": "(H3O)Br", "space_group": "R3m", "share_of_atoms": 0.417, "formation_energy_eV_per_atom": -0.827, "structure_is_from": "the Materials Project"}, {"formula": "C", "share_of_atoms": 0.417}, {"formula": "HBr", "space_group": "Cmc2_1", "share_of_atoms": 0.083, "formation_energy_eV_per_atom": -0.264, "structure_is_from": "the Materials Project"}, {"formula": "Br2", "share_of_atoms": 0.083}], "energy_above_that_mixture_meV_per_atom": 237}, "measured": ["Measured at 90 K: a = 4.614 Å, b = 22.548 Å, c = 13.195 Å and β = 90.99° (Sauer et al., Acta Crystallographica E, 2010; COD 2226976). The relaxed volume is 3.3% smaller. In the measured cell, the relaxed fractional coordinates put every atom but H within 0.07 Å of its measured place, and every H within 0.17 Å. A measured place of H is often rough, above all where it was found with X-rays, which hardly see H and put it too near the atom that it is bonded to.", "Measured: volume 14.30 Å³/atom (90 K, diffraction)."], "structure": {"cell": {"a": 4.472, "b": 22.547, "c": 13.169, "beta": 90.64}, "sites": [["C", "4a", 0, 0.0632, 0], ["C", "4a", 0.0753, 0.1663, 0.8868], ["C", "4a", 0.1435, 0.1379, 0.4047], ["C", "4a", 0.1643, 0.1272, 0.2269], ["C", "4a", 0.1825, 0.1081, 0.0397], ["C", "4a", 0.212, 0.1598, 0.9821], ["C", "4a", 0.3389, 0.1014, 0.14], ["C", "4a", 0.3577, 0.1367, 0.4935], ["C", "4a", 0.3607, 0.4318, 0.4049], ["C", "4a", 0.4014, 0.3802, 0.348], ["H", "4a", 0.0416, 0.3323, 0.9823], ["H", "4a", 0.0553, 0.3761, 0.64], ["H", "4a", 0.0668, 0.1827, 0.3878], ["H", "4a", 0.2374, 0.15, 0.5617], ["H", "4a", 0.3845, 0.0549, 0.1566], ["H", "4a", 0.4468, 0.0922, 0.5062], ["H", "4a", 0.449, 0.3904, 0.9166], ["O", "4a", 0.2974, 0.1153, 0.3158], ["O", "4a", 0.4359, 0.3443, 0.7179], ["Br", "4a", 0.1278, 0.495, 0.3539], ["Br", "4a", 0.129, 0.2363, 0.8117], ["Br", "4a", 0.2192, 0.3728, 0.219], ["Br", "4a", 0.4386, 0.4943, 0.0796], ["Br", "4a", 0.438, 0.2228, 0.0384]], "relaxed_in": "r²SCAN+rVV10", "before_relaxation": {"source": "a measured one from the Crystallography Open Database", "space_group": "Cc", "cell": {"a": 4.614, "b": 22.548, "c": 13.195, "beta": 90.99}, "sites": [["C", "4a", 0, 0.0636, 0], ["C", "4a", 0.082, 0.1659, 0.8863], ["C", "4a", 0.1471, 0.1377, 0.4038], ["C", "4a", 0.1644, 0.126, 0.2261], ["C", "4a", 0.1823, 0.108, 0.0386], ["C", "4a", 0.2175, 0.1596, 0.9804], ["C", "4a", 0.3377, 0.1009, 0.1397], ["C", "4a", 0.3555, 0.136, 0.4934], ["C", "4a", 0.361, 0.4304, 0.405], ["C", "4a", 0.4056, 0.3795, 0.3479], ["H", "4a", 0.021, 0.338, 0.9802], ["H", "4a", 0.0274, 0.3787, 0.6373], ["H", "4a", 0.0827, 0.179, 0.3909], ["H", "4a", 0.2565, 0.1497, 0.5542], ["H", "4a", 0.3745, 0.0582, 0.1523], ["H", "4a", 0.4241, 0.0953, 0.5039], ["H", "4a", 0.4743, 0.3868, 0.9179], ["O", "4a", 0.2958, 0.1147, 0.3157], ["O", "4a", 0.4422, 0.3461, 0.7163], ["Br", "4a", 0.1247, 0.4926, 0.3559], ["Br", "4a", 0.1392, 0.2358, 0.8109], ["Br", "4a", 0.2256, 0.3715, 0.2201], ["Br", "4a", 0.4326, 0.4956, 0.0807], ["Br", "4a", 0.4485, 0.2213, 0.036]]}}, "notes_on_the_results": {"notes": ["The strongest bonds, judged by their lengths, form separate C₁₀H₇O₂Br₅ groups, and the shortest contact between those is H–O at 2.10 Å. Between atoms other than H it is O–Br at 3.06 Å.", "No moments survive from a start with parallel spins.", "The band gap is indirect, from the zone-boundary point k = (0.5, 0.5, 0) to Γ. The least direct gap lies at the zone-boundary point k = (0.5, 0.5, −0.5). Here k is in the reciprocal axes of the conventional cell."]}, "run_times": {"relaxation_and_ground_state": ["The learned potential PET-MAD, first guess at the structure, which DFT may not use (48 atoms): 40 s on 4 vCPUs (AMD EPYC).", "r²SCAN+rVV10 single point (48 atoms, 20 k-points, spin-polarised): 26 s on 16 vCPUs (Intel Xeon).", "r²SCAN+rVV10 relaxation, 3 runs (48 atoms): from 18 s (20 k-points, 2 steps) to 63 s (20 k-points, 12 steps) on 16 vCPUs (Intel Xeon), summing to 2.0 min.", "r²SCAN+rVV10 single point with band energies, 2 runs (48 atoms, 20 k-points): 12 s (bands at 20 k-points) and 53 s (bands at 34 k-points) on 16 vCPUs.", "Together these used 59 vCPU-minutes."]}}